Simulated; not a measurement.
{"formula": "SbBO4", "space_group": "I4_1/amd", "property": "band gap", "method": {"name": "HSE06, without phonons or spin–orbit coupling, but for the values that name the coupling", "program": "dft", "known_error": "In our tests on 31 oxides and halides of Zn, Cd, Ga, In, Ge, Sn or Sb, HSE06's gap was nearly always narrower than the measured one, by 0.55 eV on average."}, "notes": ["HSE06's band edges were sought on its k-mesh, at points where the ground state's bands lie at or near their edges, and where its own levels pointed to a narrower gap. So a place that symmetry doesn't fix is usually taken from those bands, and is only rough.", "The change that spin–orbit coupling makes to the gap is from HSE06 made self-consistent with it.", "Coordinates of k are in the reciprocal axes of the conventional cell."], "structure": {"origin_choice": 2, "cell": {"a": 6.235, "c": 5.546}, "sites": [["Sb", "4a", 0, 0.75, 0.125], ["B", "4b", 0, 0.25, 0.375], ["O", "16h", 0, 0.0735, 0.1973]], "relaxed_in": "r²SCAN", "starting_structure": "a calculated one from the Open Quantum Materials Database"}, "values": {"band_gap_eV": 3.52, "gap_type": "indirect", "valence_top_at": "near k = (0, 0, 0.23)", "conduction_bottom_at": "Γ", "least_direct_gap_eV": 3.56, "least_direct_gap_at": "Γ", "band_gap_with_spin_orbit_eV": 3.53, "least_direct_gap_with_spin_orbit_eV": 3.57}, "ground_state": {"method": "r²SCAN", "program": "dft", "energy_above_hull_meV_per_atom": 91, "band_gap_eV": 2.4, "band_gap_with_spin_orbit_eV": 2.41, "magnetic_order": "none"}, "notes_on_the_results": {"notes": ["At their nearest, the two edges' k-points lie 0.26 Å⁻¹ apart."]}, "run_times": {"this_property": ["HSE06 single point with band energies, 2 runs (12 atoms): 13 s (32 k-points, bands at 1 k-point) and 23 s (5×5×5 k-mesh, bands at 2 k-points) on 16 vCPUs (Intel Xeon).", "HSE06+SOC single point with band energies (12 atoms, 32 k-points, bands at 1 k-point): 54 s on 16 vCPUs (Intel Xeon).", "Together these used 24 vCPU-minutes."]}}